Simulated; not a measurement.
{"series": "Scattering at one chosen face of each conductor, with a sheet of graphene", "what_changes": "the conductor, and with it the face", "about": "These values are gathered from the members' own records, and the series may have further members that aren't given here. A pair of members is compared in the methods that have both. The methods disagree on it if two put it in opposite orders, each by more than any stated margin, and it's otherwise too close to tell if one is within that margin. Signs are counted likewise. A percentage is null where the mean size is within the margin. Agreement between methods doesn't show that they're right.", "quantities": [{"quantity": "drift_lost", "methods_and_checks": ["Plane-wave PAW DFT in the DFT code gave the probabilities with which the face reflects each Bloch state at the Fermi level of a half-infinite crystal into each other one. Boltzmann's equation then gave what that costs a current along the face, with the crystal's own band velocities and one mean free path for all states. Nothing is fitted. Structures were relaxed in r²SCAN (with rVV10 under a sheet), in cells about 1 nm wide, but for steps and ordered layers. A learned potential first relaxed any defects and roughness, and annealed or melted any cover that was laid at random, which may have ordered. All methods share those structures. Faces and their endings were chosen by their geometry, and not by their energies. drift_lost is 0 for a face that keeps every electron's velocity along it, and 1 for a diffuse one, and it passes 1 where electrons are turned back. One minus it is the specularity that gives a thick film the same resistivity under Fuchs' boundary condition on this crystal's own Fermi surface. That isn't the one that the free-electron formula would fit, nor the share that keeps its wavevector. The added resistivity times the thickness is for one such face on a film that is much thicker than the mean free path, and doesn't depend on that path. Both are means over the current's directions in the face, unless one is named. A point defect's cross-section is the rise in drift_lost over the flat bare face's, times the area for each defect. The atoms are frozen. Left out are roughness on scales beyond the cell, any conduction by surface states or by a covering layer itself, collisions while an electron lingers at the face, and a thin film's own quantised bands. This method missed its lab check. The main method differed from 14 measured rises in resistivity of thin single-crystal films, of 6 elemental metals, by a factor of 1.8 on average (all too low), with a guessed roughness or cover and the other face diffuse. In the one magnet it was over fourfold too low. It differed from 12 measured effects of covering or roughening a face by a factor of 2.0 on average, and on differences between one metal's covers did hardly better than predicting none. Nearly all of those measurements are from one laboratory. No compound has a firm check. Earlier calculations of scattering at faces missed too. For adsorbates in eight small cells, a cutoff of 570 eV, a thicker slab and a denser self-consistent mesh each moved drift_lost by at most 1.5%, four times the summed k-points by at most 3% (but one bare face's by 7%), and a deeper and finer relaxation by at most 6%. Cells 1.5 times as wide moved it by at most 3% for four rough faces and by +13% for an oxidised one, and raised four lone adsorbates' cross-sections by 0 to 23%. A smearing of 0.2 eV can itself change a face's reflections. Quantum wave packets, in tight-binding models fitted to DFT, were run on wide unrelaxed films 4 to 10 nm thick, with a lifetime of 15 fs. Their rise over the bulk's resistivity was the following multiple of this model's for the same finite film: 1.07 to 1.4 for rough Cu(111) and Cu(100), 1.4 to 1.6 for rough Rh(111), 1.6 to 2.4 for rough Mo(100), 0.8 to 0.9 for flat Cu(111), 1.2 to 1.3 for flat Rh(111), and 1.6 to 1.9 for flat Mo(100). On flat Cu(100) they gave a rise of 2 to 4%, where this model gives under 0.5%."], "members": [{"member": "Cu(111)", "note": "To fit this cell, the sheet's lattice was aligned with the face's shortest vector, and strained by +2.8%. A real sheet may have another angle and a longer moiré, and scatter otherwise. The layer was given the face's own period, so it can change no wavevector along it, as one with a moiré or with disorder could. On Cu(111) at most one state arrives with each such wavevector, so every such layer has the bare face's value by construction.", "r²SCAN": 0.199, "PBEsol": 0.201, "LAK": 0.203}, {"member": "Al(111)", "note": "To fit this cell, the sheet's lattice was turned by 10.9° from the face's shortest vector, and strained by +0.2%. A real sheet may have another angle and a longer moiré, and scatter otherwise.", "r²SCAN": 0.477, "PBEsol": 0.49, "LAK": 0.478}, {"member": "Co(0001)"}, {"member": "CoSi2(111), ending in Si that lies 0.77 Å above the next layer, of Co", "note": "To fit this cell, the sheet's lattice was turned by 10.9° from the face's shortest vector, and strained by +0.0%. A real sheet may have another angle and a longer moiré, and scatter otherwise.", "r²SCAN": 0.318, "PBEsol": 0.336, "LAK": 0.302}, {"member": "CuAl2(110), ending in Al that lies 1.35 Å above the next layer, of Al (cut 1)", "note": "To fit this cell, the sheet's lattice was aligned with the face's shortest vector, and strained by -0.4% and -2.4%. A real sheet may have another angle and a longer moiré, and scatter otherwise.", "r²SCAN": 0.385, "PBEsol": 0.373, "LAK": 0.393}, {"member": "Ir(111)", "note": "To fit this cell, the sheet's lattice was turned by 23.4° from the face's shortest vector, and strained by +1.4%. A real sheet may have another angle and a longer moiré, and scatter otherwise.", "r²SCAN": 0.51, "PBEsol": 0.54, "LAK": 0.49, "PBEsol+SOC": 0.5}, {"member": "NiSi2(111), ending in Si that lies 0.78 Å above the next layer, of Ni", "note": "To fit this cell, the sheet's lattice was turned by 10.9° from the face's shortest vector, and strained by +1.4%. A real sheet may have another angle and a longer moiré, and scatter otherwise.", "r²SCAN": 0.495, "PBEsol": 0.498, "LAK": 0.51}, {"member": "Rh(111)", "note": "To fit this cell, the sheet's lattice was turned by 23.4° from the face's shortest vector, and strained by +0.2%. A real sheet may have another angle and a longer moiré, and scatter otherwise.", "r²SCAN": 0.647, "PBEsol": 0.633, "LAK": 0.675}, {"member": "Ru(0001)", "note": "To fit this cell, the sheet's lattice was turned by 23.4° from the face's shortest vector, and strained by +0.9%. A real sheet may have another angle and a longer moiré, and scatter otherwise.", "r²SCAN": 0.329, "PBEsol": 0.335, "LAK": 0.319}]}, {"quantity": "one face's added resistivity times the film's thickness, in µΩ cm nm", "methods_and_checks": ["Plane-wave PAW DFT in the DFT code gave the probabilities with which the face reflects each Bloch state at the Fermi level of a half-infinite crystal into each other one. Boltzmann's equation then gave what that costs a current along the face, with the crystal's own band velocities and one mean free path for all states. Nothing is fitted. Structures were relaxed in r²SCAN (with rVV10 under a sheet), in cells about 1 nm wide, but for steps and ordered layers. A learned potential first relaxed any defects and roughness, and annealed or melted any cover that was laid at random, which may have ordered. All methods share those structures. Faces and their endings were chosen by their geometry, and not by their energies. drift_lost is 0 for a face that keeps every electron's velocity along it, and 1 for a diffuse one, and it passes 1 where electrons are turned back. One minus it is the specularity that gives a thick film the same resistivity under Fuchs' boundary condition on this crystal's own Fermi surface. That isn't the one that the free-electron formula would fit, nor the share that keeps its wavevector. The added resistivity times the thickness is for one such face on a film that is much thicker than the mean free path, and doesn't depend on that path. Both are means over the current's directions in the face, unless one is named. A point defect's cross-section is the rise in drift_lost over the flat bare face's, times the area for each defect. The atoms are frozen. Left out are roughness on scales beyond the cell, any conduction by surface states or by a covering layer itself, collisions while an electron lingers at the face, and a thin film's own quantised bands. This method missed its lab check. The main method differed from 14 measured rises in resistivity of thin single-crystal films, of 6 elemental metals, by a factor of 1.8 on average (all too low), with a guessed roughness or cover and the other face diffuse. In the one magnet it was over fourfold too low. It differed from 12 measured effects of covering or roughening a face by a factor of 2.0 on average, and on differences between one metal's covers did hardly better than predicting none. Nearly all of those measurements are from one laboratory. No compound has a firm check. Earlier calculations of scattering at faces missed too. For adsorbates in eight small cells, a cutoff of 570 eV, a thicker slab and a denser self-consistent mesh each moved drift_lost by at most 1.5%, four times the summed k-points by at most 3% (but one bare face's by 7%), and a deeper and finer relaxation by at most 6%. Cells 1.5 times as wide moved it by at most 3% for four rough faces and by +13% for an oxidised one, and raised four lone adsorbates' cross-sections by 0 to 23%. A smearing of 0.2 eV can itself change a face's reflections. Quantum wave packets, in tight-binding models fitted to DFT, were run on wide unrelaxed films 4 to 10 nm thick, with a lifetime of 15 fs. Their rise over the bulk's resistivity was the following multiple of this model's for the same finite film: 1.07 to 1.4 for rough Cu(111) and Cu(100), 1.4 to 1.6 for rough Rh(111), 1.6 to 2.4 for rough Mo(100), 0.8 to 0.9 for flat Cu(111), 1.2 to 1.3 for flat Rh(111), and 1.6 to 1.9 for flat Mo(100). On flat Cu(100) they gave a rise of 2 to 4%, where this model gives under 0.5%."], "members": [{"member": "Cu(111)", "note": "To fit this cell, the sheet's lattice was aligned with the face's shortest vector, and strained by +2.8%. A real sheet may have another angle and a longer moiré, and scatter otherwise. The layer was given the face's own period, so it can change no wavevector along it, as one with a moiré or with disorder could. On Cu(111) at most one state arrives with each such wavevector, so every such layer has the bare face's value by construction.", "r²SCAN": 2.32, "PBEsol": 2.32, "LAK": 2.38}, {"member": "Al(111)", "note": "To fit this cell, the sheet's lattice was turned by 10.9° from the face's shortest vector, and strained by +0.2%. A real sheet may have another angle and a longer moiré, and scatter otherwise.", "r²SCAN": 4.52, "PBEsol": 4.37, "LAK": 4.62}, {"member": "Co(0001)"}, {"member": "CoSi2(111), ending in Si that lies 0.77 Å above the next layer, of Co", "note": "To fit this cell, the sheet's lattice was turned by 10.9° from the face's shortest vector, and strained by +0.0%. A real sheet may have another angle and a longer moiré, and scatter otherwise.", "r²SCAN": 6.0, "PBEsol": 6.25, "LAK": 5.75}, {"member": "CuAl2(110), ending in Al that lies 1.35 Å above the next layer, of Al (cut 1)", "note": "To fit this cell, the sheet's lattice was aligned with the face's shortest vector, and strained by -0.4% and -2.4%. A real sheet may have another angle and a longer moiré, and scatter otherwise.", "r²SCAN": 5.04, "PBEsol": 4.66, "LAK": 5.29}, {"member": "Ir(111)", "note": "To fit this cell, the sheet's lattice was turned by 23.4° from the face's shortest vector, and strained by +1.4%. A real sheet may have another angle and a longer moiré, and scatter otherwise.", "r²SCAN": 2.99, "PBEsol": 3.18, "LAK": 2.9, "PBEsol+SOC": 3.12}, {"member": "NiSi2(111), ending in Si that lies 0.78 Å above the next layer, of Ni", "note": "To fit this cell, the sheet's lattice was turned by 10.9° from the face's shortest vector, and strained by +1.4%. A real sheet may have another angle and a longer moiré, and scatter otherwise.", "r²SCAN": 15.02, "PBEsol": 14.1, "LAK": 15.99}, {"member": "Rh(111)", "note": "To fit this cell, the sheet's lattice was turned by 23.4° from the face's shortest vector, and strained by +0.2%. A real sheet may have another angle and a longer moiré, and scatter otherwise.", "r²SCAN": 3.36, "PBEsol": 3.31, "LAK": 3.49}, {"member": "Ru(0001)", "note": "To fit this cell, the sheet's lattice was turned by 23.4° from the face's shortest vector, and strained by +0.9%. A real sheet may have another angle and a longer moiré, and scatter otherwise.", "r²SCAN": 2.35, "PBEsol": 2.41, "LAK": 2.28}]}]}